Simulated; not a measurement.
{"formula": "CsBi4Te6", "space_group": "C2/m", "property": "a calculation that gave no result", "of": "relaxed structure and ground state", "method": {"name": "r²SCAN", "program": "ABINIT 10.8.3", "in_general": "The crystal is relaxed with density functional theory in ABINIT, a plane-wave PAW code, using r²SCAN, a meta-GGA functional, with spin. DFT starts from a learned potential's guess (PET-MAD or PET-OMat) where that lies near the starting structure, and from the starting structure too where the guess goes far. A few collinear magnetic orders are tried wherever a moment survives, and the relaxation keeps the starting symmetry unless such an order lowers it. All this is at 0 K, for perfectly ordered crystals, without zero-point energy, spin–orbit coupling, a Hubbard U or long-range dispersion forces. ABINIT's PAW files are the JTH set, which was made with PBE."}, "notes": ["Its times may leave out other runs that it had begun."], "structure": {"relaxed_in": null, "starting_structure": "a measured one from the Crystallography Open Database", "before_relaxation": {"space_group": "C2/m", "cell": {"a": 51.68, "b": 4.385, "c": 14.458, "beta": 101.48}, "sites": [["Cs", "4i", 0.0544, 0, 0.0091], ["Cs", "4i", 0.313, 0, 0.984], ["Bi", "4i", 0.015, 0, 0.2875], ["Bi", "4i", 0.0395, 0, 0.636], ["Bi", "4i", 0.1362, 0, 0.2502], ["Bi", "4i", 0.1627, 0, 0.5917], ["Bi", "4i", 0.2647, 0, 0.2411], ["Bi", "4i", 0.2876, 0, 0.5888], ["Bi", "4i", 0.3856, 0, 0.2222], ["Bi", "4i", 0.4115, 0, 0.5632], ["Te", "4i", 0.0799, 0, 0.2845], ["Te", "4i", 0.1043, 0, 0.6001], ["Te", "4i", 0.1235, 0, 0.921], ["Te", "4i", 0.202, 0, 0.2563], ["Te", "4i", 0.2249, 0, 0.5766], ["Te", "4i", 0.2396, 0, 0.9015], ["Te", "4i", 0.3245, 0, 0.2572], ["Te", "4i", 0.3467, 0, 0.5726], ["Te", "4i", 0.3772, 0, 0.891], ["Te", "4i", 0.4426, 0, 0.2194], ["Te", "4i", 0.4678, 0, 0.5388], ["Te", "4i", 0.4924, 0, 0.8594]]}}, "notes_on_the_results": {"notes": ["It was stopped before it finished."]}, "run_times": {"this_calculation": ["The learned potential PET-MAD, first guess at the structure, which DFT may not use (44 atoms): 12 s on 4 vCPUs (AMD EPYC).", "ABINIT, r²SCAN single point, 2 runs (44 atoms, 10 k-points, spin-polarised, light settings): 57 to 58 min each on 16 vCPUs.", "The learned potential PET-OMat, finite-difference Hessian to precondition DFT's relaxation, 3 runs (44 atoms): 13 to 23 s each on 4 vCPUs, summing to 51 s.", "ABINIT, r²SCAN relaxation, unfinished, 2 runs (44 atoms, 20 k-points): 8.0 h each on 16 vCPUs (AMD EPYC).", "ABINIT, r²SCAN relaxation (44 atoms, 10 k-points, 5 steps): 3.1 h on 16 vCPUs (Intel Xeon).", "Together these used 336 vCPU-hours."]}}